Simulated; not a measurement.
{"formula": "MnO2", "space_group": "Fd-3m", "property": "orbital make-up of the electronic states", "method": {"name": "r²SCAN+U (U = 1.7 eV on Mn), with Löwdin's projections of the states", "program": "our DFT code", "known_error": "In our tests on eleven compounds of Cr to Ni, VASP's U, which acts on other orbitals than our DFT code's, gave the d states 1 to 9 points more of the valence edge, in one made the lowest empty state another band's, and moved the d states' centre up by up to 0.4 eV and the anion's p down by up to 0.6 in the five where those were compared, while another choice of orbitals often changes a share by 10 to 60% of itself."}, "notes": ["Our DFT code projects the states on free atoms' orbitals, made orthogonal by Löwdin's method, and our own script averages over energy, so counts and shares are approximate.", "A shell's centre is the mean energy of the middle 80% of its filled states, over all its element's atoms, and its marks are the means around their 10% and 90% points. Its count includes its share of the bonds, so a formally empty shell has one too.", "What a shell has below the lowest energy that is counted, as in the 2s bands of N, O and F, is left out, so its count can be short.", "Energies are from the valence-band top, and states are counted down to −12 eV. A shell may have gaps between its marks, so its centre is a mean and needn't be a level. Weight in a distant band can pull a mark far out, and the centre too.", "The U lowers the filled states of the shell that it acts on and raises the empty ones, so these figures depend on its size.", "The shares of the highest filled and the lowest empty state are means over any states that are degenerate with them. Those within 0.3 eV can differ, since a flatter band nearby can outweigh that state.", "The rest of the states lies in shells that aren't named, such as most elements' outer s, or in no orbital, as between the atoms. Most metals' empty p shells aren't projected on, so their neighbours' counts and shares take in part of that weight.", "The remaining notes are on the crystal's structure and ground state.", "In our tests on oxides, the gap in r²SCAN with a U missed measured ones by 0.5 eV on average, and was about as often too wide as too narrow.", "r²SCAN+U can choose the wrong magnetic order, or give one to a crystal that really has none."], "caution": "The crystal's structure or ground state is in some doubt; see the notes after the results.", "values": {"filled_shells": {"Mn 3d": {"electrons_per_atom": 4.8, "centre_eV": -3.65, "lower_mark_eV": -5.7, "upper_mark_eV": -1.1}, "O 2p": {"electrons_per_atom": 4.8, "centre_eV": -2.63, "lower_mark_eV": -5.0, "upper_mark_eV": -0.5}}, "shares_within_0.3_eV_of_the_valence_band_top_percent": {"O 2p": 85, "Mn 3d": 13, "the rest": 2}, "shares_within_0.3_eV_of_the_conduction_band_bottom_percent": {"Mn 3d": 74, "O 2p": 22, "the rest": 5}, "shares_of_the_highest_filled_state_percent": {"O 2p": 83, "Mn 3d": 15, "the rest": 2}, "shares_of_the_lowest_empty_state_percent": {"Mn 3d": 99, "the rest": 1}, "other_spins_edge_below_the_valence_band_top_eV": 0.25, "other_spins_edge_above_the_conduction_band_bottom_eV": 0.11, "top_and_bottom_have_opposite_spins": true}, "structure": {"origin_choice": 2, "cell": {"a": 8.07}, "sites": [["Mn", "16c", 0, 0, 0], ["O", "32e", 0.2356, 0.2356, 0.2356]], "relaxed_in": "r²SCAN+U (U = 1.7 eV on Mn)", "starting_structure": "a calculated one from the Materials Project"}, "ground_state": {"method": "r²SCAN+U", "program": "our DFT code", "energy_above_hull_meV_per_atom": 67, "magnetic_order": "ferromagnetic"}, "notes_on_the_results": {"notes": ["The remaining notes are on the crystal's structure and ground state.", "The crystal lies 67 meV per atom above another structure of this formula, a measured one (COD 1514234) in space group P4_2/mnm.", "The gap depends on the magnetic order: on the k-points of the final runs in r²SCAN+U, an order with opposed spins at +4.6 meV per Mn has a gap about 0.4 eV wider than the given order's."]}, "run_times": {"this_property": ["Our DFT code, r²SCAN+U single point with density of states (12 atoms, 6×6×6 k-mesh, 12×12×12 k-mesh for the density of states, spin-polarised): 13 s on 16 vCPUs (AMD EPYC)."]}}